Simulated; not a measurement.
{"formula": "Na2Mn2O3", "space_group": "P4_32_12", "property": "effective masses", "method": {"name": "r²SCAN+U without spin–orbit coupling or phonons, as the bare bands' conductivity masses, averaged over each edge's carriers at 300 K", "program": "The DFT code and BoltzTraP2 26.3.1"}, "notes": ["A carrier's mass is the harmonic mean over directions.", "The distance to the next band is the least at one k-point, among the states within 0.1 eV of the edge.", "The moments are held in their order, which a real crystal may have lost at 300 K. Another order, even of nearly the same energy, can halve or double a heavy mass.", "Values are capped at 50 mₑ. A heavier mass is only rough, and the interpolation's noise can make it far too light.", "These masses can depend strongly on the U, and with the same U two codes differed by a quarter in one of our tests. Real carriers in such a crystal may hop as small polarons, which are left out.", "Coordinates of k are in the reciprocal axes of the conventional cell.", "The remaining notes are on the crystal's structure and ground state.", "In our tests on oxides of divalent Mn or Ni, the gap in r²SCAN with a U was mostly too narrow, by up to 1.8 eV.", "r²SCAN+U can choose the wrong magnetic order, or give one to a crystal that really has none."], "caution": "Some of these results are doubtful; see the notes after them.", "values": {"electron_mass_mₑ": 0.48, "electron_masses_by_direction_mₑ": {"in the ab plane": 0.48, "along c": 0.47}, "electron_density_of_states_mass_mₑ": 0.47, "effective_density_of_conduction_states_at_300_K_per_cm3": 8.2e+18, "conduction_bottom_at": "Γ", "distance_to_the_next_conduction_band_of_its_spin_eV": 1.77, "hole_mass_mₑ": 3.2, "hole_masses_by_direction_mₑ": {"in the ab plane": 2.2, "along c": "over 50"}, "hole_density_of_states_mass_mₑ": 7.1, "effective_density_of_valence_states_at_300_K_per_cm3": 4.7e+20, "valence_top_at": "near k = (0.45, 0, 0)", "distance_to_the_next_valence_band_of_its_spin_eV": 0.0}, "structure": {"cell": {"a": 6.384, "c": 9.256}, "sites": [["Na", "8b", 0.0208, 0.2373, 0.3637], ["Mn", "8b", 0.0402, 0.2582, 0.8862], ["O", "4a", 0.688, 0.688, 0], ["O", "8b", 0.0047, 0.2557, 0.1077]], "relaxed_in": "r²SCAN+U (U = 1.7 eV on Mn)", "starting_structure": "a measured one from the Crystallography Open Database"}, "ground_state": {"method": "r²SCAN+U", "program": "dft", "energy_above_hull_meV_per_atom": 0, "magnetic_order": "antiferromagnetic"}, "notes_on_the_results": {"notes": ["Holes, whose edge lies at a point near k = (0.45, 0, 0): 2.17 mₑ in the ab plane and 52 along c, with a harmonic mean of 3.19. Their density-of-states mass, with all bands and valleys, is 7.09 mₑ. At the edge's own wavevector, the next band of its spin lies 0.01 eV lower. Among the states within 0.1 eV of the edge, that vertical distance falls to zero.", "The remaining notes are on the crystal's structure and ground state.", "Learned potentials relaxed some other structures of this formula and put them higher, and DFT didn't calculate them, so one may still be lower.", "The lowest calculated mixture of competing phases rests on the fitted energy of Mn, with which that metal's compounds are usually off by 0.1 eV for each of its atoms, and seldom by over 0.3. Alloys and other metal-rich compounds of Mn are left out in r²SCAN+U, and one of them might lower the mixture."], "on_the_method": {"known_error": "We have no test on magnets or on bands as narrow as its holes', whose masses depend strongly on the functional and the U, and whose real carriers often hop as small polarons."}}, "run_times": {"this_property": ["r²SCAN+U single point with band energies, 7 runs (28 atoms, 96 k-points, spin-polarised): from 26 s (bands at 1 k-point) to 3.3 min (bands at 320 k-points) on 16 vCPUs (AMD EPYC), summing to 12 min.", "BoltzTraP2, band interpolation and Boltzmann transport (28 atoms, 10 bands, 489 irreducible k-points): 11 s on 4 vCPUs (Intel Xeon).", "Together these used 3.2 vCPU-hours."]}}